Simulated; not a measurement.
{"formula": "Mn3AlC", "space_group": "Pm-3m", "property": "magnetic ground state among collinear orders", "method": {"name": "r²SCAN", "program": "dft", "known_error": "On metals of V to Ni other than oxides and halides in our tests, it told rightly whether a magnet has a net moment or is an antiferromagnet in 82 of 96, made strong magnets' net moments 14% too large on average, and gave moments to 13 of 22 that have no magnetic order."}, "notes": ["The moments are spins alone, and a site's is that within a sphere whose radius is about 0.4 of its atom's shortest bond.", "r²SCAN can give a metal moments that are too large, or that the real one lacks, and can choose the wrong order."], "caution": "Some of these results are doubtful; see the notes after them.", "structure": {"cell": {"a": 3.957}, "sites": [["Mn", "3c", 0, 0.5, 0.5], ["Al", "1a", 0, 0, 0], ["C", "1b", 0.5, 0.5, 0.5]], "relaxed_in": "r²SCAN", "starting_structure": "a calculated one from the Materials Project"}, "values": {"magnetic_order": "antiferromagnetic", "kind_of_order_is_decided_in_this_method": true, "net_moment_μB_per_formula_unit": 0.0, "site_moments_μB": {"Mn": [2.96, -2.96, 2.57, -2.57], "Al": [0.07, -0.07], "C": [0.11, -0.11]}, "list_of_orders": [{"order": "the ground state's order (spins opposed in 1/3 of the Mn–Mn pairs at 2.80 Å and 1/3 of the bridged Mn–Mn pairs at 3.95 Å)", "energy_meV_per_magnetic_atom": -8.1}, {"order": "parallel spins", "energy_meV_per_magnetic_atom": 0}, {"order": "spins opposed in half of the Mn–Mn pairs at 2.80 Å and all of the bridged Mn–Mn pairs at 3.95 Å", "energy_meV_per_magnetic_atom": 63}]}, "measured": ["The measured net moment is 3.6 μB per formula unit, extrapolated to 0 K, from the saturation magnetisation, on an induction-melted alloy (Butters and Myers, 1955).", "A measured moment includes the orbital part, which a calculation without spin–orbit coupling leaves out.", "Measured: saturation moment per atom 0.726 μB (powder, 77 K, Faraday balance).", "Measured: saturation moment per atom 0.756 μB."], "ground_state": {"method": "r²SCAN", "program": "dft", "energy_above_hull_meV_per_atom": 0}, "notes_on_the_results": {"notes": ["By their coarse meshes of k-points, the list's energies can be several meV off.", "Spins are opposed in 1/3 of the Mn–Mn pairs at 2.80 Å and in 1/3 at 3.96 Å. The spins form (100) layers 2.0 Å apart, two up and two down.", "This is the lowest state found from six collinear starts. The list's distances and energies, per Mn, are from rougher runs with fewer k-points, on the structure relaxed from parallel spins. With the two compared states relaxed and with the full k-points, this state lies 16.3 meV per Mn below parallel spins. The list leaves out further states, from +88 up.", "By our own fit to the orders' energies, the couplings compete. So a non-collinear order, which this search leaves out, may be lower.", "In its magnetic order, a distortion strains the crystal by up to 1.8% and shifts atoms by up to 0.03 Å, which is averaged out in the structure that is given."]}}